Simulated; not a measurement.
{"series": "dissociative adsorption, as the reaction changes (crystal: Si; face: (001)-2×1; cover of the other sites: H; a guest atom: with one C atom in the nearest like top site that isn't bonded to the site; at the two atoms of one dimer (bare Si and bare Si))", "what_changes": "the reaction", "about": "These values are gathered from the members' own records, and the series may have further members that aren't given here. A pair of members is compared in the methods that have both. The methods disagree on it if two put it in opposite orders, each by more than any stated margin, and it's otherwise too close to tell if one is within that margin. Signs are counted likewise. A percentage is null where the mean size is within the margin. Agreement between methods doesn't show that they're right.", "quantities": [{"quantity": "the barrier from the lowest earlier minimum on the surface to the saddle, in eV", "methods_and_checks": [{"for": ["B₂H₆(g) → BH₃* + BH₃(g)"], "about": "Plane-wave PAW DFT on slabs in the DFT code, with no zero-point terms. A learned potential proposed the structures, r²SCAN+rVV10 converged them, and any other method is a single point on those. This sort of step missed our check against measurements. Against 3 measured activation energies of hydrides' and HCl's sticking on Si(001) and Ge(001), with zero-point terms added and the lowest of our mechanisms for each, r²SCAN+rVV10 was off by 0.33 eV on average (98% of their mean size), and too low in each. On the same structures the error was 0.26 eV (77%) in HSE06-D3(BJ), 0.21 eV (62%) in rev-vdW-DF2, 0.19 eV (57%) in RPBE. An apparent activation energy of sticking is only a rough measure of the saddle's energy from the gas. RPBE has no dispersion term, so can put a state that dispersion binds, as it does a large adsorbed molecule, far too high. The methods' agreement is therefore also counted without it."}, {"for": ["Ge₂H₆(g) → GeH₃* + GeH₃*", "SiHCl₃(g) → SiHCl₂* + Cl*", "SiH₂Cl₂(g) → SiH₂Cl* + Cl*", "Si₂H₆(g) → SiH₃* + SiH₃*"], "about": "Plane-wave PAW DFT on slabs in the DFT code, with no zero-point terms. A learned potential proposed the structures, r²SCAN+rVV10 converged them, and any other method is a single point on those. This sort of step missed our check against measurements. Against 3 measured activation energies of hydrides' and HCl's sticking on Si(001) and Ge(001), with zero-point terms added and the lowest of our mechanisms for each, r²SCAN+rVV10 was off by 0.33 eV on average (98% of their mean size), and too low in each. On the same structures the error was 0.26 eV (77%) in HSE06-D3(BJ), 0.21 eV (62%) in rev-vdW-DF2, 0.19 eV (57%) in RPBE. An apparent activation energy of sticking is only a rough measure of the saddle's energy from the gas. RPBE has no dispersion term, so can put a state that dispersion binds, as it does a large adsorbed molecule, far too high. The methods' agreement is therefore also counted without it. A value “on a cluster” is a hybrid's on the slab, corrected to the named method on a cluster that is cut from it, and so isn't independent of that hybrid's."}], "members": [{"member": "B₂H₆(g) → BH₃* + BH₃(g)", "note": "No path was found."}, {"member": "Ge₂H₆(g) → GeH₃* + GeH₃*", "note": "Its own record lists a doubt.", "r²SCAN+rVV10": 0.5, "HSE06-D3(BJ)": 0.57, "rev-vdW-DF2": 0.45, "RPBE": 0.48, "ωB97M-V on a cluster": 0.78}, {"member": "SiHCl₃(g) → SiHCl₂* + Cl*", "r²SCAN+rVV10": 0.26, "HSE06-D3(BJ)": 0.26, "rev-vdW-DF2": 0.27, "RPBE": 0.13, "ωB97M-V on a cluster": 0.3}, {"member": "SiH₂Cl₂(g) → SiH₂Cl* + Cl*", "r²SCAN+rVV10": 0.12, "CCSD(T) on a cluster": 0.29, "HSE06-D3(BJ)": 0.13, "rev-vdW-DF2": 0.15, "RPBE": 0.08, "ωB97M-V on a cluster": 0.17}, {"member": "Si₂H₆(g) → SiH₃* + SiH₃*", "r²SCAN+rVV10": 0.43, "CCSD(T) on a cluster": 0.47, "HSE06-D3(BJ)": 0.37, "rev-vdW-DF2": 0.39, "RPBE": 0.67, "ωB97M-V on a cluster": 0.43}], "agreement": {"margin": 0.03, "all methods but RPBE and ωB97M-V on a cluster and CCSD(T) on a cluster": {"on_each_member's_sign": {"agree": 4, "disagree": 0}, "on_each_pair's_order": {"agree": 6, "disagree": 0}}, "all methods": {"on_each_member's_sign": {"agree": 4, "disagree": 0}, "on_each_pair's_order": {"agree": 5, "disagree": 1}}, "HSE06-D3(BJ) against r²SCAN+rVV10": {"on_each_member's_sign": {"agree": 4, "disagree": 0}, "on_each_pair's_order": {"agree": 6, "disagree": 0}, "mean_difference": 0.005, "mean_absolute_difference_as_percent_of_the_mean_size": 10.7, "mean_absolute_difference_in_changes_between_members_as_percent_of_their_mean_size": 30.5}, "rev-vdW-DF2 against r²SCAN+rVV10": {"on_each_member's_sign": {"agree": 4, "disagree": 0}, "on_each_pair's_order": {"agree": 6, "disagree": 0}, "mean_difference": -0.0125, "mean_absolute_difference_as_percent_of_the_mean_size": 9.9, "mean_absolute_difference_in_changes_between_members_as_percent_of_their_mean_size": 22.1}, "RPBE against r²SCAN+rVV10": {"on_each_member's_sign": {"agree": 4, "disagree": 0}, "on_each_pair's_order": {"agree": 5, "disagree": 1}, "mean_difference": 0.0125, "mean_absolute_difference_as_percent_of_the_mean_size": 32.8, "mean_absolute_difference_in_changes_between_members_as_percent_of_their_mean_size": 86.3}, "ωB97M-V on a cluster against r²SCAN+rVV10": {"on_each_member's_sign": {"agree": 4, "disagree": 0}, "on_each_pair's_order": {"agree": 6, "disagree": 0}, "mean_difference": 0.0925, "mean_absolute_difference_as_percent_of_the_mean_size": 28.2, "mean_absolute_difference_in_changes_between_members_as_percent_of_their_mean_size": 64.9}, "CCSD(T) on a cluster against r²SCAN+rVV10": {"on_each_member's_sign": {"agree": 2, "disagree": 0}, "on_each_pair's_order": {"agree": 1, "disagree": 0}, "mean_difference": 0.105, "mean_absolute_difference_as_percent_of_the_mean_size": 38.2, "mean_absolute_difference_in_changes_between_members_as_percent_of_their_mean_size": 41.9}}}, {"quantity": "the largest rise on the whole way from the reactants to the products, any desorption included, in eV", "methods_and_checks": [{"for": ["B₂H₆(g) → BH₃* + BH₃(g)"], "about": "Plane-wave PAW DFT on slabs in the DFT code, with no zero-point terms. A learned potential proposed the structures, r²SCAN+rVV10 converged them, and any other method is a single point on those. This sort of step missed our check against measurements. Against 3 measured activation energies of hydrides' and HCl's sticking on Si(001) and Ge(001), with zero-point terms added and the lowest of our mechanisms for each, r²SCAN+rVV10 was off by 0.33 eV on average (98% of their mean size), and too low in each. On the same structures the error was 0.26 eV (77%) in HSE06-D3(BJ), 0.21 eV (62%) in rev-vdW-DF2, 0.19 eV (57%) in RPBE. An apparent activation energy of sticking is only a rough measure of the saddle's energy from the gas. RPBE has no dispersion term, so can put a state that dispersion binds, as it does a large adsorbed molecule, far too high. The methods' agreement is therefore also counted without it."}, {"for": ["Ge₂H₆(g) → GeH₃* + GeH₃*", "SiHCl₃(g) → SiHCl₂* + Cl*", "SiH₂Cl₂(g) → SiH₂Cl* + Cl*", "Si₂H₆(g) → SiH₃* + SiH₃*"], "about": "Plane-wave PAW DFT on slabs in the DFT code, with no zero-point terms. A learned potential proposed the structures, r²SCAN+rVV10 converged them, and any other method is a single point on those. This sort of step missed our check against measurements. Against 3 measured activation energies of hydrides' and HCl's sticking on Si(001) and Ge(001), with zero-point terms added and the lowest of our mechanisms for each, r²SCAN+rVV10 was off by 0.33 eV on average (98% of their mean size), and too low in each. On the same structures the error was 0.26 eV (77%) in HSE06-D3(BJ), 0.21 eV (62%) in rev-vdW-DF2, 0.19 eV (57%) in RPBE. An apparent activation energy of sticking is only a rough measure of the saddle's energy from the gas. RPBE has no dispersion term, so can put a state that dispersion binds, as it does a large adsorbed molecule, far too high. The methods' agreement is therefore also counted without it. A value “on a cluster” is a hybrid's on the slab, corrected to the named method on a cluster that is cut from it, and so isn't independent of that hybrid's."}], "members": [{"member": "B₂H₆(g) → BH₃* + BH₃(g)", "note": "No path was found."}, {"member": "Ge₂H₆(g) → GeH₃* + GeH₃*", "note": "Its own record lists a doubt.", "r²SCAN+rVV10": 0.5, "HSE06-D3(BJ)": 0.57, "rev-vdW-DF2": 0.45, "RPBE": 0.54, "ωB97M-V on a cluster": 0.78}, {"member": "SiHCl₃(g) → SiHCl₂* + Cl*", "r²SCAN+rVV10": 0.26, "HSE06-D3(BJ)": 0.26, "rev-vdW-DF2": 0.27, "RPBE": 0.41, "ωB97M-V on a cluster": 0.3}, {"member": "SiH₂Cl₂(g) → SiH₂Cl* + Cl*", "r²SCAN+rVV10": 0.12, "CCSD(T) on a cluster": 0.29, "HSE06-D3(BJ)": 0.13, "rev-vdW-DF2": 0.15, "RPBE": 0.23, "ωB97M-V on a cluster": 0.17}, {"member": "Si₂H₆(g) → SiH₃* + SiH₃*", "r²SCAN+rVV10": 0.43, "CCSD(T) on a cluster": 0.47, "HSE06-D3(BJ)": 0.37, "rev-vdW-DF2": 0.39, "RPBE": 0.81, "ωB97M-V on a cluster": 0.43}], "agreement": {"margin": 0.03, "all methods but RPBE and ωB97M-V on a cluster and CCSD(T) on a cluster": {"on_each_member's_sign": {"agree": 4, "disagree": 0}, "on_each_pair's_order": {"agree": 6, "disagree": 0}}, "all methods": {"on_each_member's_sign": {"agree": 4, "disagree": 0}, "on_each_pair's_order": {"agree": 5, "disagree": 1}}, "HSE06-D3(BJ) against r²SCAN+rVV10": {"on_each_member's_sign": {"agree": 4, "disagree": 0}, "on_each_pair's_order": {"agree": 6, "disagree": 0}, "mean_difference": 0.005, "mean_absolute_difference_as_percent_of_the_mean_size": 10.7, "mean_absolute_difference_in_changes_between_members_as_percent_of_their_mean_size": 30.5}, "rev-vdW-DF2 against r²SCAN+rVV10": {"on_each_member's_sign": {"agree": 4, "disagree": 0}, "on_each_pair's_order": {"agree": 6, "disagree": 0}, "mean_difference": -0.0125, "mean_absolute_difference_as_percent_of_the_mean_size": 9.9, "mean_absolute_difference_in_changes_between_members_as_percent_of_their_mean_size": 22.1}, "RPBE against r²SCAN+rVV10": {"on_each_member's_sign": {"agree": 4, "disagree": 0}, "on_each_pair's_order": {"agree": 5, "disagree": 1}, "mean_difference": 0.17, "mean_absolute_difference_as_percent_of_the_mean_size": 51.9, "mean_absolute_difference_in_changes_between_members_as_percent_of_their_mean_size": 80.9}, "ωB97M-V on a cluster against r²SCAN+rVV10": {"on_each_member's_sign": {"agree": 4, "disagree": 0}, "on_each_pair's_order": {"agree": 6, "disagree": 0}, "mean_difference": 0.0925, "mean_absolute_difference_as_percent_of_the_mean_size": 28.2, "mean_absolute_difference_in_changes_between_members_as_percent_of_their_mean_size": 64.9}, "CCSD(T) on a cluster against r²SCAN+rVV10": {"on_each_member's_sign": {"agree": 2, "disagree": 0}, "on_each_pair's_order": {"agree": 1, "disagree": 0}, "mean_difference": 0.105, "mean_absolute_difference_as_percent_of_the_mean_size": 38.2, "mean_absolute_difference_in_changes_between_members_as_percent_of_their_mean_size": 41.9}}}, {"quantity": "the saddle's energy from the gas, in eV", "methods_and_checks": [{"for": ["B₂H₆(g) → BH₃* + BH₃(g)"], "about": "Plane-wave PAW DFT on slabs in the DFT code, with no zero-point terms. A learned potential proposed the structures, r²SCAN+rVV10 converged them, and any other method is a single point on those. This sort of step missed our check against measurements. Against 3 measured activation energies of hydrides' and HCl's sticking on Si(001) and Ge(001), with zero-point terms added and the lowest of our mechanisms for each, r²SCAN+rVV10 was off by 0.33 eV on average (98% of their mean size), and too low in each. On the same structures the error was 0.26 eV (77%) in HSE06-D3(BJ), 0.21 eV (62%) in rev-vdW-DF2, 0.19 eV (57%) in RPBE. An apparent activation energy of sticking is only a rough measure of the saddle's energy from the gas. RPBE has no dispersion term, so can put a state that dispersion binds, as it does a large adsorbed molecule, far too high. The methods' agreement is therefore also counted without it."}, {"for": ["Ge₂H₆(g) → GeH₃* + GeH₃*", "SiHCl₃(g) → SiHCl₂* + Cl*", "SiH₂Cl₂(g) → SiH₂Cl* + Cl*", "Si₂H₆(g) → SiH₃* + SiH₃*"], "about": "Plane-wave PAW DFT on slabs in the DFT code, with no zero-point terms. A learned potential proposed the structures, r²SCAN+rVV10 converged them, and any other method is a single point on those. This sort of step missed our check against measurements. Against 3 measured activation energies of hydrides' and HCl's sticking on Si(001) and Ge(001), with zero-point terms added and the lowest of our mechanisms for each, r²SCAN+rVV10 was off by 0.33 eV on average (98% of their mean size), and too low in each. On the same structures the error was 0.26 eV (77%) in HSE06-D3(BJ), 0.21 eV (62%) in rev-vdW-DF2, 0.19 eV (57%) in RPBE. An apparent activation energy of sticking is only a rough measure of the saddle's energy from the gas. RPBE has no dispersion term, so can put a state that dispersion binds, as it does a large adsorbed molecule, far too high. The methods' agreement is therefore also counted without it. A value “on a cluster” is a hybrid's on the slab, corrected to the named method on a cluster that is cut from it, and so isn't independent of that hybrid's."}], "members": [{"member": "B₂H₆(g) → BH₃* + BH₃(g)", "note": "No path was found."}, {"member": "Ge₂H₆(g) → GeH₃* + GeH₃*", "note": "Its own record lists a doubt.", "r²SCAN+rVV10": 0.04, "HSE06-D3(BJ)": -0.06, "rev-vdW-DF2": 0.0, "RPBE": 0.54, "ωB97M-V on a cluster": 0.21}, {"member": "SiHCl₃(g) → SiHCl₂* + Cl*", "r²SCAN+rVV10": -0.17, "HSE06-D3(BJ)": -0.36, "rev-vdW-DF2": -0.17, "RPBE": 0.41, "ωB97M-V on a cluster": -0.28}, {"member": "SiH₂Cl₂(g) → SiH₂Cl* + Cl*", "r²SCAN+rVV10": -0.3, "CCSD(T) on a cluster": -0.21, "HSE06-D3(BJ)": -0.47, "rev-vdW-DF2": -0.29, "RPBE": 0.18, "ωB97M-V on a cluster": -0.4}, {"member": "Si₂H₆(g) → SiH₃* + SiH₃*", "r²SCAN+rVV10": 0.0, "CCSD(T) on a cluster": 0.09, "HSE06-D3(BJ)": -0.23, "rev-vdW-DF2": 0.0, "RPBE": 0.81, "ωB97M-V on a cluster": -0.1}], "agreement": {"margin": 0.03, "all methods but RPBE and ωB97M-V on a cluster and CCSD(T) on a cluster": {"on_each_member's_sign": {"agree": 2, "disagree": 1, "too_close_to_tell": 1}, "on_each_pair's_order": {"agree": 5, "disagree": 0, "too_close_to_tell": 1}}, "all methods": {"on_each_member's_sign": {"agree": 0, "disagree": 4}, "on_each_pair's_order": {"agree": 5, "disagree": 1}}, "HSE06-D3(BJ) against r²SCAN+rVV10": {"on_each_member's_sign": {"agree": 2, "disagree": 1, "too_close_to_tell": 1}, "on_each_pair's_order": {"agree": 6, "disagree": 0}, "mean_difference": -0.172, "mean_absolute_difference_as_percent_of_the_mean_size": 135.3, "mean_absolute_difference_in_changes_between_members_as_percent_of_their_mean_size": 34.5}, "rev-vdW-DF2 against r²SCAN+rVV10": {"on_each_member's_sign": {"agree": 2, "disagree": 0, "too_close_to_tell": 2}, "on_each_pair's_order": {"agree": 5, "disagree": 0, "too_close_to_tell": 1}, "mean_difference": -0.0075, "mean_absolute_difference_as_percent_of_the_mean_size": 9.8, "mean_absolute_difference_in_changes_between_members_as_percent_of_their_mean_size": 12.6}, "RPBE against r²SCAN+rVV10": {"on_each_member's_sign": {"agree": 1, "disagree": 2, "too_close_to_tell": 1}, "on_each_pair's_order": {"agree": 5, "disagree": 1}, "mean_difference": 0.593, "mean_absolute_difference_as_percent_of_the_mean_size": 464.7, "mean_absolute_difference_in_changes_between_members_as_percent_of_their_mean_size": 89.9}, "ωB97M-V on a cluster against r²SCAN+rVV10": {"on_each_member's_sign": {"agree": 3, "disagree": 0, "too_close_to_tell": 1}, "on_each_pair's_order": {"agree": 6, "disagree": 0}, "mean_difference": -0.035, "mean_absolute_difference_as_percent_of_the_mean_size": 94.1, "mean_absolute_difference_in_changes_between_members_as_percent_of_their_mean_size": 70.6}, "CCSD(T) on a cluster against r²SCAN+rVV10": {"on_each_member's_sign": {"agree": 1, "disagree": 0, "too_close_to_tell": 1}, "on_each_pair's_order": {"agree": 1, "disagree": 0}, "mean_difference": 0.09, "mean_absolute_difference_as_percent_of_the_mean_size": 60.0, "mean_absolute_difference_in_changes_between_members_as_percent_of_their_mean_size": 0.0}}}, {"quantity": "the adsorption energy, in eV", "methods_and_checks": [{"for": ["B₂H₆(g) → BH₃* + BH₃(g)"], "about": "Plane-wave PAW DFT on slabs in the DFT code, with no zero-point terms. A learned potential proposed the structures, r²SCAN+rVV10 converged them, and any other method is a single point on those. This sort of step missed our check against measurements. Against 3 measured activation energies of hydrides' and HCl's sticking on Si(001) and Ge(001), with zero-point terms added and the lowest of our mechanisms for each, r²SCAN+rVV10 was off by 0.33 eV on average (98% of their mean size), and too low in each. On the same structures the error was 0.26 eV (77%) in HSE06-D3(BJ), 0.21 eV (62%) in rev-vdW-DF2, 0.19 eV (57%) in RPBE. An apparent activation energy of sticking is only a rough measure of the saddle's energy from the gas. RPBE has no dispersion term, so can put a state that dispersion binds, as it does a large adsorbed molecule, far too high. The methods' agreement is therefore also counted without it."}, {"for": ["Ge₂H₆(g) → GeH₃* + GeH₃*", "SiHCl₃(g) → SiHCl₂* + Cl*", "SiH₂Cl₂(g) → SiH₂Cl* + Cl*", "Si₂H₆(g) → SiH₃* + SiH₃*"], "about": "Plane-wave PAW DFT on slabs in the DFT code, with no zero-point terms. A learned potential proposed the structures, r²SCAN+rVV10 converged them, and any other method is a single point on those. This sort of step missed our check against measurements. Against 3 measured activation energies of hydrides' and HCl's sticking on Si(001) and Ge(001), with zero-point terms added and the lowest of our mechanisms for each, r²SCAN+rVV10 was off by 0.33 eV on average (98% of their mean size), and too low in each. On the same structures the error was 0.26 eV (77%) in HSE06-D3(BJ), 0.21 eV (62%) in rev-vdW-DF2, 0.19 eV (57%) in RPBE. An apparent activation energy of sticking is only a rough measure of the saddle's energy from the gas. RPBE has no dispersion term, so can put a state that dispersion binds, as it does a large adsorbed molecule, far too high. The methods' agreement is therefore also counted without it. A value “on a cluster” is a hybrid's on the slab, corrected to the named method on a cluster that is cut from it, and so isn't independent of that hybrid's."}], "members": [{"member": "B₂H₆(g) → BH₃* + BH₃(g)", "r²SCAN+rVV10": -0.26, "HSE06-D3(BJ)": -0.36, "rev-vdW-DF2": -0.28, "RPBE": 0.18}, {"member": "Ge₂H₆(g) → GeH₃* + GeH₃*", "note": "Its own record lists a doubt.", "r²SCAN+rVV10": -0.47, "HSE06-D3(BJ)": -0.63, "rev-vdW-DF2": -0.45, "RPBE": 0.06, "ωB97M-V on a cluster": -0.56}, {"member": "SiHCl₃(g) → SiHCl₂* + Cl*", "r²SCAN+rVV10": -0.43, "HSE06-D3(BJ)": -0.61, "rev-vdW-DF2": -0.44, "RPBE": 0.27, "ωB97M-V on a cluster": -0.58}, {"member": "SiH₂Cl₂(g) → SiH₂Cl* + Cl*", "r²SCAN+rVV10": -0.42, "CCSD(T) on a cluster": -0.5, "HSE06-D3(BJ)": -0.6, "rev-vdW-DF2": -0.44, "RPBE": 0.23, "ωB97M-V on a cluster": -0.58}, {"member": "Si₂H₆(g) → SiH₃* + SiH₃*", "r²SCAN+rVV10": -0.43, "CCSD(T) on a cluster": -0.38, "HSE06-D3(BJ)": -0.61, "rev-vdW-DF2": -0.39, "RPBE": 0.14, "ωB97M-V on a cluster": -0.53}], "agreement": {"margin": 0.03, "all methods but RPBE and ωB97M-V on a cluster and CCSD(T) on a cluster": {"on_each_member's_sign": {"agree": 5, "disagree": 0}, "on_each_pair's_order": {"agree": 4, "disagree": 0, "too_close_to_tell": 6}}, "all methods": {"on_each_member's_sign": {"agree": 0, "disagree": 5}, "on_each_pair's_order": {"agree": 2, "disagree": 4, "too_close_to_tell": 4}}, "HSE06-D3(BJ) against r²SCAN+rVV10": {"on_each_member's_sign": {"agree": 5, "disagree": 0}, "on_each_pair's_order": {"agree": 4, "disagree": 0, "too_close_to_tell": 6}, "mean_difference": -0.16, "mean_absolute_difference_as_percent_of_the_mean_size": 39.8, "mean_absolute_difference_in_changes_between_members_as_percent_of_their_mean_size": 41.9}, "rev-vdW-DF2 against r²SCAN+rVV10": {"on_each_member's_sign": {"agree": 5, "disagree": 0}, "on_each_pair's_order": {"agree": 5, "disagree": 0, "too_close_to_tell": 5}, "mean_difference": 0.002, "mean_absolute_difference_as_percent_of_the_mean_size": 5.5, "mean_absolute_difference_in_changes_between_members_as_percent_of_their_mean_size": 37.2}, "RPBE against r²SCAN+rVV10": {"on_each_member's_sign": {"agree": 0, "disagree": 5}, "on_each_pair's_order": {"agree": 5, "disagree": 2, "too_close_to_tell": 3}, "mean_difference": 0.578, "mean_absolute_difference_as_percent_of_the_mean_size": 143.8, "mean_absolute_difference_in_changes_between_members_as_percent_of_their_mean_size": 148.8}, "ωB97M-V on a cluster against r²SCAN+rVV10": {"on_each_member's_sign": {"agree": 4, "disagree": 0}, "on_each_pair's_order": {"agree": 0, "disagree": 0, "too_close_to_tell": 6}, "mean_difference": -0.125, "mean_absolute_difference_as_percent_of_the_mean_size": 28.6, "mean_absolute_difference_in_changes_between_members_as_percent_of_their_mean_size": null}, "CCSD(T) on a cluster against r²SCAN+rVV10": {"on_each_member's_sign": {"agree": 2, "disagree": 0}, "on_each_pair's_order": {"agree": 0, "disagree": 0, "too_close_to_tell": 1}, "mean_difference": -0.015, "mean_absolute_difference_as_percent_of_the_mean_size": 15.3, "mean_absolute_difference_in_changes_between_members_as_percent_of_their_mean_size": null}}}, {"quantity": "the reaction energy, in eV", "methods_and_checks": [{"for": ["B₂H₆(g) → BH₃* + BH₃(g)"], "about": "Plane-wave PAW DFT on slabs in the DFT code, with no zero-point terms. A learned potential proposed the structures, r²SCAN+rVV10 converged them, and any other method is a single point on those. This sort of step missed our check against measurements. Against 3 measured activation energies of hydrides' and HCl's sticking on Si(001) and Ge(001), with zero-point terms added and the lowest of our mechanisms for each, r²SCAN+rVV10 was off by 0.33 eV on average (98% of their mean size), and too low in each. On the same structures the error was 0.26 eV (77%) in HSE06-D3(BJ), 0.21 eV (62%) in rev-vdW-DF2, 0.19 eV (57%) in RPBE. An apparent activation energy of sticking is only a rough measure of the saddle's energy from the gas. RPBE has no dispersion term, so can put a state that dispersion binds, as it does a large adsorbed molecule, far too high. The methods' agreement is therefore also counted without it."}, {"for": ["Ge₂H₆(g) → GeH₃* + GeH₃*", "SiHCl₃(g) → SiHCl₂* + Cl*", "SiH₂Cl₂(g) → SiH₂Cl* + Cl*", "Si₂H₆(g) → SiH₃* + SiH₃*"], "about": "Plane-wave PAW DFT on slabs in the DFT code, with no zero-point terms. A learned potential proposed the structures, r²SCAN+rVV10 converged them, and any other method is a single point on those. This sort of step missed our check against measurements. Against 3 measured activation energies of hydrides' and HCl's sticking on Si(001) and Ge(001), with zero-point terms added and the lowest of our mechanisms for each, r²SCAN+rVV10 was off by 0.33 eV on average (98% of their mean size), and too low in each. On the same structures the error was 0.26 eV (77%) in HSE06-D3(BJ), 0.21 eV (62%) in rev-vdW-DF2, 0.19 eV (57%) in RPBE. An apparent activation energy of sticking is only a rough measure of the saddle's energy from the gas. RPBE has no dispersion term, so can put a state that dispersion binds, as it does a large adsorbed molecule, far too high. The methods' agreement is therefore also counted without it. A value “on a cluster” is a hybrid's on the slab, corrected to the named method on a cluster that is cut from it, and so isn't independent of that hybrid's."}], "members": [{"member": "B₂H₆(g) → BH₃* + BH₃(g)", "r²SCAN+rVV10": -0.17, "HSE06-D3(BJ)": -0.11, "rev-vdW-DF2": -0.04, "RPBE": 0.13}, {"member": "Ge₂H₆(g) → GeH₃* + GeH₃*", "note": "Its own record lists a doubt.", "r²SCAN+rVV10": -2.66, "HSE06-D3(BJ)": -2.86, "rev-vdW-DF2": -2.46, "RPBE": -1.88}, {"member": "SiHCl₃(g) → SiHCl₂* + Cl*", "r²SCAN+rVV10": -2.53, "HSE06-D3(BJ)": -2.75, "rev-vdW-DF2": -2.39, "RPBE": -1.62}, {"member": "SiH₂Cl₂(g) → SiH₂Cl* + Cl*", "r²SCAN+rVV10": -2.39, "CCSD(T) on a cluster": -2.38, "HSE06-D3(BJ)": -2.56, "rev-vdW-DF2": -2.24, "RPBE": -1.7, "ωB97M-V on a cluster": -2.48}, {"member": "Si₂H₆(g) → SiH₃* + SiH₃*", "r²SCAN+rVV10": -2.64, "CCSD(T) on a cluster": -2.68, "HSE06-D3(BJ)": -2.82, "rev-vdW-DF2": -2.46, "RPBE": -1.89, "ωB97M-V on a cluster": -2.75}], "agreement": {"margin": 0.03, "all methods but RPBE and CCSD(T) on a cluster and ωB97M-V on a cluster": {"on_each_member's_sign": {"agree": 5, "disagree": 0}, "on_each_pair's_order": {"agree": 9, "disagree": 0, "too_close_to_tell": 1}}, "all methods": {"on_each_member's_sign": {"agree": 4, "disagree": 1}, "on_each_pair's_order": {"agree": 8, "disagree": 1, "too_close_to_tell": 1}}, "HSE06-D3(BJ) against r²SCAN+rVV10": {"on_each_member's_sign": {"agree": 5, "disagree": 0}, "on_each_pair's_order": {"agree": 9, "disagree": 0, "too_close_to_tell": 1}, "mean_difference": -0.142, "mean_absolute_difference_as_percent_of_the_mean_size": 8.0, "mean_absolute_difference_in_changes_between_members_as_percent_of_their_mean_size": 11.3}, "rev-vdW-DF2 against r²SCAN+rVV10": {"on_each_member's_sign": {"agree": 5, "disagree": 0}, "on_each_pair's_order": {"agree": 9, "disagree": 0, "too_close_to_tell": 1}, "mean_difference": 0.16, "mean_absolute_difference_as_percent_of_the_mean_size": 7.7, "mean_absolute_difference_in_changes_between_members_as_percent_of_their_mean_size": 3.4}, "RPBE against r²SCAN+rVV10": {"on_each_member's_sign": {"agree": 4, "disagree": 1}, "on_each_pair's_order": {"agree": 8, "disagree": 1, "too_close_to_tell": 1}, "mean_difference": 0.686, "mean_absolute_difference_as_percent_of_the_mean_size": 33.0, "mean_absolute_difference_in_changes_between_members_as_percent_of_their_mean_size": 25.0}, "CCSD(T) on a cluster against r²SCAN+rVV10": {"on_each_member's_sign": {"agree": 2, "disagree": 0}, "on_each_pair's_order": {"agree": 1, "disagree": 0}, "mean_difference": -0.015, "mean_absolute_difference_as_percent_of_the_mean_size": 1.0, "mean_absolute_difference_in_changes_between_members_as_percent_of_their_mean_size": 20.0}, "ωB97M-V on a cluster against r²SCAN+rVV10": {"on_each_member's_sign": {"agree": 2, "disagree": 0}, "on_each_pair's_order": {"agree": 1, "disagree": 0}, "mean_difference": -0.1, "mean_absolute_difference_as_percent_of_the_mean_size": 4.0, "mean_absolute_difference_in_changes_between_members_as_percent_of_their_mean_size": 8.0}}}]}